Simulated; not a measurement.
{"formula": "BaSn", "space_group": "Cmcm", "property": "plasma frequency and Fermi velocity", "method": {"name": "r²SCAN", "program": "The DFT code and BoltzTraP2 26.3.1", "known_error": "In our tests on 28 metals, its plasma frequencies missed the measured ones by 13% in the median and were mostly too high, most of all in the magnets Fe and FeSn, at 1.7 and 2.6 times the measured."}, "notes": ["BoltzTraP2 interpolated the bands from 570 irreducible k-points. The sums over the Fermi surface are at 300 K, without spin–orbit coupling. The plasma frequency is Drude's, unscreened. All electrons are taken to have one mean free path λ, which isn't calculated. Correlations that make electrons heavier are left out."], "values": {"plasma_frequency_eV": 1.67, "rms_fermi_velocity_1e5_m_per_s": 4.15, "resistivity_times_mean_free_path_1e-16_ohm_m2": 81.3, "lowest_plasma_frequency_eV": 0.79, "highest_plasma_frequency_eV": 2.23, "resistivity_times_mean_free_path_along_best_axis_1e-16_ohm_m2": 49.9, "resistivity_times_mean_free_path_along_worst_axis_1e-16_ohm_m2": 237}, "structure": {"cell": {"a": 5.374, "b": 12.63, "c": 4.708}, "sites": [["Ba", "4c", 0, 0.1344, 0.25], ["Sn", "4c", 0, 0.4274, 0.25]], "relaxed_in": "r²SCAN", "starting_structure": "a measured one from the Crystallography Open Database"}, "ground_state": {"method": "r²SCAN", "program": "dft", "energy_above_hull_meV_per_atom": 0, "magnetic_order": "none"}, "notes_on_the_results": {"notes": ["The plasma frequency is 2.23 eV along c, 1.66 along a and 0.79 along b, with a root mean square of 1.67.", "The resistivity times λ is 49.9 × 10⁻¹⁶ Ω m² along c, 79.0 along a and 237 along b, with a harmonic mean of 81.3."]}, "run_times": {"this_property": ["r²SCAN single point with band energies, 2 runs (4 atoms, 336 k-points): 6 s (bands at 88 k-points) and 9 s (bands at 230 k-points) on 4 vCPUs (AMD EPYC).", "r²SCAN single point with band energies, 3 runs (4 atoms, 336 k-points): from 4 s (bands at 320 k-points) to 6 s (bands at 570 k-points) on 16 vCPUs (AMD EPYC), summing to 15 s.", "BoltzTraP2, band interpolation and Boltzmann transport, 3 runs (4 atoms, 3 bands): from 3 s (88 irreducible k-points) to 4 s (570 irreducible k-points) on 4 vCPUs (Intel Xeon), summing to 10 s.", "Together these used 5.7 vCPU-minutes."]}}